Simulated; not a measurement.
{"formula": "Cs3CeNp3S8", "space_group": "R-3m", "property": "magnetic ground state among collinear orders", "method": {"name": "r²SCAN+rVV10", "program": "dft", "known_error": "On compounds of Ce, Yb and the actinides in our tests, it told rightly whether a magnet has a net moment or is an antiferromagnet in 29 of 41, and gave moments to 30 of 43 that have no magnetic order."}, "notes": ["The moments are spins alone, and a site's is that within a sphere whose radius is about 0.4 of its atom's shortest bond.", "A label such as S1 counts that element's sites, in the structure's order.", "The values with spin–orbit coupling rest on a further run, with no atom moved and the spins started along c. All the others leave it out. A small change in Ce's spin doesn't show that the coupling matters little.", "The polarisation is averaged over about 0.1 eV.", "r²SCAN leaves the 4f electron of trivalent Ce at the Fermi level, which can make an insulator a metal. A partly filled 4f shell has several states in r²SCAN, and a calculation can end in one that is up to 0.1 eV per atom above the lowest.", "A partly filled 5f shell has several states in r²SCAN, and a calculation can end in one that is up to 0.1 eV per atom above the lowest, with another gap and another ranking of the magnetic orders.", "The moments on neptunium are the spins alone, without the orbital moment, which opposes the spin and is usually as large or larger. The real moments on neptunium, and their order, may be quite different, or they may vanish.", "r²SCAN+rVV10 can give a metal moments that are too large, or that the real one lacks, and can choose the wrong order.", "The moment on Ce is the spin alone, without the orbital moment, which opposes the spin and is usually larger."], "caution": "Some of these results are doubtful; see the notes after them.", "structure": {"cell": {"a": 8.25, "c": 24.298}, "sites": [["Cs", "9d", 0.5, 0, 0.5], ["Ce", "3a", 0, 0, 0], ["Np", "9e", 0.5, 0, 0], ["S", "6c", 0, 0, 0.2728], ["S", "18h", 0.1654, 0.8346, 0.6062]], "relaxed_in": "r²SCAN+rVV10", "starting_structure": "a calculated one from the Alexandria database"}, "values": {"magnetic_order": "ferromagnetic", "kind_of_order_is_decided_in_this_method": false, "net_moment_μB_per_formula_unit": 12.0, "magnetisation_T": 0.29, "site_moments_μB": {"Ce": 0.8, "Np": 3.48, "S1": -0.07, "S2": -0.05}, "spin_polarisation_at_fermi_level_percent": 100, "whole_band_gap_of_the_insulating_spin_eV": 2.94, "with_spin_orbit": {"sizes_of_spin_moments_μB": {"Ce": 0.71, "Np": 3.34}, "net_spin_moment_μB_per_formula_unit": 11.6}, "without_it_on_the_same_k_points": {"sizes_of_spin_moments_μB": {"Ce": 0.79, "Np": 3.48}, "net_spin_moment_μB_per_formula_unit": 12.0}, "list_of_orders": [{"order": "spins opposed in none of the Np–Np pairs at 4.13 Å and all of the Ce–Np pairs at 8.44 Å", "energy_meV_per_magnetic_atom": 0.0}, {"order": "parallel spins", "energy_meV_per_magnetic_atom": 0}, {"order": "spins opposed in 1/3 of the Np–Np pairs at 4.13 Å and 5/6 of the Ce–Np pairs at 8.44 Å", "energy_meV_per_magnetic_atom": 24}]}, "ground_state": {"method": "r²SCAN+rVV10", "program": "dft", "energy_above_hull_meV_per_atom": 4}, "notes_on_the_results": {"notes": ["By their coarse meshes of k-points, the list's energies can be several meV off.", "The magnetic order is undecided, since the lowest states are too close to rank with confidence. One of them has opposed spins and no net moment, and the values are for another.", "This is the lowest state found from 13 collinear starts. The list's distances and energies, per Ce or Np atom, are from rougher runs with fewer k-points, on the structure relaxed from parallel spins. With the full k-points, and relaxed only where that promised a gain, the best other state lies 0.1 meV per Ce or Np atom higher. The list leaves out further states, from +24 up.", "The ground state's Fermi level lies about 0.2 eV below a gap of about 0.5 eV, with 1 hole between them for every 15 atoms. It is a half-metal, with its gap in the minority spin. r²SCAN puts the filled 5f levels of neptunium too high and the empty ones too low, which can close a gap, and then makes its magnetic order and spin polarisation unreliable."]}}